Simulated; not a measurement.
{"formula": "Nd4Ni3O8", "space_group": "I4/mmm", "property": "surface energy and band edges", "of": {"face": "(1 0 5)", "terminations": ["half a plane of Nd, with O at 0.25 Å beneath it as cut", "half a plane of Nd, with O at 0.13 Å beneath it as cut"]}, "method": {"name": "r²SCAN+U (U = 2.4 eV on Ni) on a slab", "program": "our DFT code"}, "notes": ["The cut leaves half of one plane on each side, and a face that ends in a whole plane can have very different values.", "The slab's two sides differ, so its energy and stress are their means, and any pair of numbers is in the order of the terminations.", "With a U, the d or f electrons at a face may have several states, and no other was sought.", "The slab is bare and stoichiometric. A learned potential (PET-OMat) chose its cut.", "The remaining notes are on the crystal's structure and ground state.", "Nd is calculated as trivalent, with its 4f electrons held in the core, so their moment and levels are left out. Its PAW file is pslibrary's, regenerated with an added f projector that was set by agreement with VASP.", "In our tests on oxides, the gap in r²SCAN with a U missed measured ones by 0.5 eV on average, and was about as often too wide as too narrow.", "r²SCAN+U can choose the wrong magnetic order, or give one to a crystal that really has none."], "caution": "Some of these results are doubtful; see the notes after them.", "structure": {"cell": {"a": 3.981, "c": 25.025}, "sites": [["Nd", "4e", 0, 0, 0.2987], ["Nd", "4e", 0, 0, 0.4337], ["Ni", "2a", 0, 0, 0], ["Ni", "4e", 0, 0, 0.1192], ["O", "4c", 0, 0.5, 0], ["O", "4d", 0, 0.5, 0.25], ["O", "8g", 0, 0.5, 0.1255]], "relaxed_in": "r²SCAN+U (U = 2.4 eV on Ni)", "starting_structure": "a measured one from the Crystallography Open Database", "slab": {"atoms": 180, "thickness_A": 18.7, "surface_cell": {"a": 7.96, "b": 16.11, "gamma": 97.1}}}, "values": {"mean_surface_energy_J_per_m2": null, "ionisation_energy_eV": null, "electron_affinity_eV": null}, "ground_state": {"method": "r²SCAN+U", "program": "our DFT code", "energy_above_hull_meV_per_atom": 134, "magnetic_order_without_4f_moments": "antiferromagnetic"}, "notes_on_the_results": {"notes": ["As cut, the slab has an electric field inside, from a polar cut or from charge that passes between its sides, and it wasn't relaxed. Another termination of this face needn't have one. Such a field tilts a slab's levels, and makes its energy depend on its thickness. So its figures are unreliable, and none is given as a value.", "The cut breaks 18.9 Nd–O (2.33 to 2.75 Å) and 4.7 Ni–O (1.99 to 2.00 Å) bonds per nm², besides 6.3 Nd–Ni (3.11 Å) contacts, for the two new faces together.", "The remaining notes are on the crystal's structure and ground state.", "The lowest calculated mixture of competing phases rests on the fitted energy of Ni, with which that metal's compounds are usually off by 0.1 eV for each of its atoms, and seldom by over 0.3. Alloys and other metal-rich compounds of Ni are left out in r²SCAN+U, and one of them might lower the mixture."], "on_the_method": {"known_error": "None applies, since it gives no value."}}, "run_times": {"this_property": ["The learned potential PET-OMat, first guess at the structure, which DFT may not use (30 atoms): 10 s on 4 vCPUs (Intel Xeon).", "The learned potential PET-OMat, screening and relaxations of candidate slabs, 6 runs: from 9 s (at most 96 atoms) to 3.7 min (at most 200 atoms, 5 faces) on 16 vCPUs, summing to 13 min.", "Our DFT code, r²SCAN+U single point, 30 runs (spin-polarised): from 25 s (30 atoms, 75 k-points) to 35 min (180 atoms, 8 k-points, cell with vacuum) on 16 vCPUs, summing to 3.8 h.", "Our DFT code, r²SCAN+U single point, 3 runs (spin-polarised, cell with vacuum): from 33 min (150 atoms, 35 k-points) to 3.0 h (180 atoms, 28 k-points) on 32 vCPUs (AMD EPYC), summing to 4.1 h.", "Our DFT code, r²SCAN+U relaxation in a fixed cell, 13 runs (spin-polarised): from 90 s (30 atoms, 75 k-points, 7 steps) to 31 min (120 atoms, 6 k-points, cell with vacuum, 10 steps) on 16 vCPUs, summing to 2.1 h.", "Our DFT code, r²SCAN+U relaxation in a fixed cell, 2 runs (180 atoms, 6 k-points, spin-polarised, cell with vacuum): 8.9 min (7 steps) and 16 min (10 steps) on 32 vCPUs (AMD EPYC).", "Our DFT code, r²SCAN+U single point with band energies, 7 runs (spin-polarised): from 17 s (30 atoms, 60 k-points, bands at 1 k-point) to 29 min (180 atoms, 8 k-points, bands at 17 k-points, cell with vacuum) on 16 vCPUs (AMD EPYC), summing to 2.0 h.", "Our DFT code, r²SCAN+U single point with band energies (30 atoms, 20 k-points, bands at 1 k-point, spin-polarised): 35 s on 4 vCPUs (AMD EPYC).", "Our DFT code, HSE06 single point with band energies (30 atoms, 20 k-points, bands at 2 k-points, spin-polarised): 13 min on 16 vCPUs (AMD EPYC).", "Our DFT code, HSE06 single point, with its SCF unconverged, 10 runs (spin-polarised, cell with vacuum): from 28 min to 2.8 h (both of those: 90 atoms, 6 k-points) on 32 vCPUs, summing to 9.7 h.", "Our DFT code, HSE06 single point (30 atoms, 9 k-points, spin-polarised, cell with vacuum): 16 min on 16 vCPUs (AMD EPYC).", "Together these used 592 vCPU-hours.", "These runs were for 8 cuts of its faces together."]}}